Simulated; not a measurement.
{"formula": "Ga2Te5", "space_group": "Cmc2_1", "property": "band gap", "method": {"name": "HSE06, without phonons or spin–orbit coupling, but for the values that name the coupling", "program": "dft", "known_error": "In our tests on 150 semiconductors to which it gave 1 to 4 eV, HSE06 missed the measured gap by 0.3 eV on average, and was up to about 1 eV too narrow in ionic ones."}, "notes": ["HSE06's band edges were sought on its k-mesh, at points where the ground state's bands lie at or near their edges, and where its own levels pointed to a narrower gap. So a place that symmetry doesn't fix is usually taken from those bands, and is only rough.", "The change that spin–orbit coupling makes to the gap is from HSE06 made self-consistent with it.", "In our tests on 16 gaps under 4 eV, HSE06 with the coupling was 0.2 eV narrower than measured on average, and it can be 1 eV narrower in an ionic crystal.", "Coordinates of k are in the reciprocal axes of the conventional cell."], "caution": "The crystal's structure or ground state is in some doubt; see the notes after the results.", "structure": {"cell": {"a": 4.163, "b": 16.073, "c": 13.551}, "sites": [["Ga", "4a", 0, 0.0042, 0], ["Ga", "4a", 0, 0.3868, 0.343], ["Te", "4a", 0, 0.014, 0.802], ["Te", "4a", 0, 0.1442, 0.5707], ["Te", "4a", 0, 0.239, 0.2692], ["Te", "4a", 0, 0.3083, 0.9193], ["Te", "4a", 0, 0.3969, 0.5416]], "relaxed_in": "r²SCAN+rVV10", "starting_structure": "a guess, made by putting other elements into another crystal's structure, and relaxing or resizing it with learned potentials"}, "values": {"band_gap_eV": 1.24, "gap_type": "indirect", "valence_top_at": "near k = (0.19, 0.08, 0.11)", "conduction_bottom_at": "zone-boundary point k = (0, 1, 0)", "least_direct_gap_eV": 1.34, "least_direct_gap_at": "zone-boundary point k = (0, 1, 0)", "band_gap_with_spin_orbit_eV": 1.12, "least_direct_gap_with_spin_orbit_eV": 1.15}, "measured": ["Measured on Ga2Te5 (I4/m): smallest direct gap 1.36 eV (film, optical absorption corrected for scattering)."], "ground_state": {"method": "r²SCAN+rVV10", "program": "dft", "energy_above_hull_meV_per_atom": 8, "band_gap_eV": 0.95, "band_gap_with_spin_orbit_eV": 0.84, "magnetic_order": "none"}, "notes_on_the_results": {"notes": ["The remaining notes are on the crystal's structure and ground state.", "The crystal lies 8 meV per atom above another structure of this formula, one from the Materials Project in space group I4/m."]}, "run_times": {"this_property": ["HSE06 single point with band energies (14 atoms, 40 k-points, bands at 6 k-points): 59 s on 32 vCPUs (AMD EPYC).", "HSE06 single point with band energies (14 atoms, 10 k-points, bands at 4 k-points): 1.7 min on 16 vCPUs (Intel Xeon).", "HSE06+SOC single point with band energies (14 atoms, 10 k-points, bands at 4 k-points): 2.9 min on 32 vCPUs (Intel Xeon).", "Together these used 2.5 vCPU-hours."]}}